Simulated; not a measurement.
{"formula": "CaSiN2", "space_group": "Pbca", "property": "dielectric response", "method": {"name": "r²SCAN perturbation theory, at 0 K", "program": "dft", "known_error": "In our tests against measurements, in r²SCAN, electronic permittivities of main-group and closed-shell compounds were typically 4% too high (65 crystals), and static ones under 20 were 4% off (85, mostly measured at room temperature)."}, "notes": ["The indices and the reflectance, at normal incidence, hold well below the gap and above the vibrations, and the polarisability is by Clausius and Mossotti's relation. A single permittivity is a mean over directions, and the single index and the reflectance follow from the mean electronic permittivity. The principal indices are listed lowest first, and the birefringence is their spread.", "Tensors have x along a and y in the plane of a and b, and a Born tensor is that of the atom at its site's listed position, with a row for each direction of the field. An element's sites are numbered in the structure's order.", "The listed frequencies are harmonic, at Γ and transverse, with each degenerate set given once. Stability away from Γ wasn't calculated.", "The remaining notes are on the crystal's structure and ground state.", "A real form can lie above another if it is made at high pressure or temperature. DFT can also misrank two forms, as r²SCAN puts rutile above anatase, and hcp Co above bcc.", "The gap in r²SCAN is typically 20 to 30% too narrow, by our tests."], "values": {"static_permittivity": 14.8, "electronic_permittivity": 4.62, "ionic_permittivity": 10.1, "refractive_index": 2.15, "principal_refractive_indices": [2.144, 2.146, 2.16], "birefringence": 0.016, "reflectance_below_the_gap": 0.133, "electronic_polarisability_Å3_per_formula_unit": 6.3, "static_permittivity_tensor": [[16.0, 0, 0], [0, 17.4, 0], [0, 0, 10.9]], "electronic_permittivity_tensor": [[4.67, 0, 0], [0, 4.59, 0], [0, 0, 4.6]], "born_charges_e": [{"site": "Ca1", "mean": 2.34, "tensor": [[2.35, -0.07, 0.06], [-0.1, 2.34, 0.01], [0.01, 0.09, 2.34]]}, {"site": "Ca2", "mean": 2.45, "tensor": [[2.5, -0.07, -0.02], [-0.07, 2.45, -0.13], [0.11, -0.19, 2.42]]}, {"site": "Si1", "mean": 3.17, "tensor": [[3.15, 0.03, 0.14], [-0.13, 2.93, 0.03], [-0.15, 0.16, 3.44]]}, {"site": "Si2", "mean": 3.09, "tensor": [[2.96, 0.22, -0.04], [0.18, 3.1, -0.11], [0.19, 0.18, 3.2]]}, {"site": "N1", "mean": -2.77, "tensor": [[-3.16, -0.19, -0.63], [-0.11, -2.31, 0.04], [-0.44, -0.01, -2.85]]}, {"site": "N2", "mean": -2.75, "tensor": [[-3.16, -0.1, 0.54], [-0.12, -2.27, 0.23], [0.54, 0.25, -2.81]]}, {"site": "N3", "mean": -2.76, "tensor": [[-2.4, -0.09, 0], [-0.2, -3.0, -0.62], [-0.03, -0.41, -2.88]]}, {"site": "N4", "mean": -2.78, "tensor": [[-2.23, 0.17, 0.11], [0.04, -3.24, -0.6], [0.13, -0.54, -2.86]]}], "infrared_active_frequencies_cm-1": [97, 102, 105, 122, 131, 148, 168, 169, 181, 192, 198, 200, 219, 231, 234, 234, 234, 253, 258, 269, 272, 283, 285, 286, 308, 317, 326, 333, 351, 364, 364, 405, 405, 429, 433, 436, 483, 492, 495, 523, 530, 535, 545, 547, 560, 562, 579, 582, 614, 673, 680, 685, 688, 692, 730, 747, 758, 872, 872, 882, 895, 898, 909, 953, 953, 958, 986, 1010, 1017], "permittivity_that_each_adds": [0.0, 0.54, 0.06, 0.01, 1.65, 0.47, 0.16, 0.04, 0.42, 0.01, 1.04, 0.3, 0.78, 0.15, 0.07, 0.08, 0.01, 0.01, 0.03, 0.42, 0.68, 0.12, 0.0, 0.11, 0.01, 0.11, 0.01, 0.0, 0.01, 0.0, 0.0, 0.06, 0.02, 0.01, 0.02, 0.05, 0.1, 0.03, 0.01, 0.23, 0.32, 0.02, 0.03, 0.14, 0.06, 0.01, 0.15, 0.0, 0.0, 0.04, 0.15, 0.01, 0.37, 0.13, 0.0, 0.0, 0.03, 0.1, 0.09, 0.19, 0.17, 0.03, 0.18, 0.01, 0.02, 0.05, 0.01, 0.01, 0.0], "other_optical_frequencies_cm-1": [56, 93, 98, 104, 111, 111, 113, 118, 118, 134, 139, 140, 145, 169, 175, 177, 177, 179, 181, 191, 197, 200, 206, 212, 215, 218, 230, 239, 241, 241, 242, 243, 247, 249, 264, 266, 275, 275, 279, 283, 286, 294, 298, 302, 309, 315, 319, 321, 336, 342, 343, 346, 349, 356, 357, 372, 403, 408, 409, 412, 419, 421, 425, 435, 443, 463, 466, 469, 478, 484, 497, 508, 518, 535, 537, 539, 545, 553, 555, 556, 568, 569, 570, 580, 607, 634, 646, 660, 676, 679, 686, 689, 691, 701, 711, 725, 732, 749, 756, 760, 859, 860, 867, 869, 876, 890, 896, 897, 901, 906, 916, 953, 956, 963, 967, 995, 995, 996, 1014, 1025], "highest_polar_longitudinal_frequency_cm-1": 1033}, "structure": {"cell": {"a": 5.121, "b": 10.196, "c": 14.788}, "sites": [["Ca", "8c", 0.1521, 0.2257, 0.1875], ["Ca", "8c", 0.241, 0.509, 0.5651], ["Si", "8c", 0.1837, 0.23, 0.4373], ["Si", "8c", 0.2272, 0.5163, 0.812], ["N", "8c", 0.0949, 0.5232, 0.2156], ["N", "8c", 0.1486, 0.7231, 0.0354], ["N", "8c", 0.1953, 0.5732, 0.4091], ["N", "8c", 0.2234, 0.1799, 0.8382]], "relaxed_in": "r²SCAN", "starting_structure": "a measured one from the Crystallography Open Database"}, "ground_state": {"method": "r²SCAN", "program": "dft", "energy_above_hull_meV_per_atom": 14, "magnetic_order": "none"}, "notes_on_the_results": {"notes": ["Of the 10.1 that the ions add to the mean permittivity, 1.65 comes from the vibration at 131 cm⁻¹ (kinetic energy 81% Ca and 14% N) and 1.04 from that at 198 cm⁻¹ (72% Ca, 17% N and 11% Si). The lowest vibration that adds 0.1 or more is at 102 cm⁻¹ (95% Ca), and adds 0.54. The polar vibrations' mean frequency, weighted by what each adds and taken over inverse squares, is 191 cm⁻¹.", "The lowest optical vibration's kinetic energy is 70% Ca and 28% N, and the highest one's 75% N and 24% Si.", "The structure's symmetry forbids piezoelectricity.", "The remaining notes are on the crystal's structure and ground state.", "The crystal lies 14 meV per atom above another structure of this formula, one from our own calculations in space group P2_12_12_1."]}, "run_times": {"this_property": ["r²SCAN DFPT Γ-point phonons, permittivity and Born charges with their ground state (64 atoms, 16 k-points, further k-points of its own for the field's response): 5.7 min on 16 vCPUs (AMD EPYC)."]}}